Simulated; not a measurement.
{"fragment": "H2O", "formula": "H2O", "covered_by": "acac*, 3 in the cell, or 1.7 a nm²", "abbreviations": {"acac": "acetylacetonate, C5H7O2"}, "face": "Rh(211)", "about": "Part of a network of reactions for the thermal atomic layer deposition of Rh on itself. The slab was cut from the crystal at rev-vdW-DF2's lattice (a = 3.811 Å), and is 8.4 Å thick, with its lowest 50% of atoms held. It has (111) terraces three atoms wide, between (100) steps. In rev-vdW-DF2's tests of this slab with Cl, CO and an adatom, a finer k-mesh than the energies' moved an energy of adsorption by up to 0.02 eV (1.3%), a wider cell (where the site was the same) by 0.006 eV (0.4%), and more held layers by 0.03 eV (1.7%), where the percentages are of those energies' mean size. The clean slab has no moment in rev-vdW-DF2, but r²SCAN+rVV10 has a magnetic state that is 2 meV an atom lower, which isn't used.", "method": "Plane-wave PAW DFT in our DFT code. rev-vdW-DF2 made the structures and vibrations, from starts that learned potentials proposed, and r²SCAN+rVV10, optB88-vdW and RPBE are single points on those structures. optB88-vdW is close kin to rev-vdW-DF2, so their agreement shows little. RPBE has no dispersion, so it binds large fragments too weakly, to the slab and to each other. A star marks what is adsorbed. Energies are electronic, with no zero-point energy unless they say so. PET-MAD ran with D3 dispersion. The slab is Rh120, with its lowest 60 atoms held, in a cell of 1.78 nm² by 25 Å, with a dipole correction. Its k-mesh is 2×2 shifted for structures and 2×2 shifted for energies, which are extrapolated from a Gaussian smearing of 0.2 eV. Each energy had a search for lower electronic states. rev-vdW-DF2's also tested for a magnet, and the other methods have spin only where it found one. In a bond or a structure the slab's atoms are marked (s) and the layer's (l), and z is from the slab's highest atom under the layer alone. Atoms count as bonded within 1.22 times the sum of their covalent radii plus 0.1 Å, and hollows of different stacking aren't told apart. Wavenumbers are with the slab held still, so by the reduced mass the stretch of a bond to one of its atoms is too low, by up to about half where that atom is much the lighter. The layer is held still too, so the stretch of a heavy atom's bond to one of its light atoms can be several times too low. The layer's copies are spectators, and whatever the equation names is added to them. Every structure has that same count, which stay whole on the slab but are arranged anew, and its energy is taken against the layer alone, as its own search arranged it, which needn't be the lowest way. What is added can squeeze the spectators into the rest of a small cell, which can cost more than on a wide face at this coverage. Only a metal atom that is added, bare or in a complex, may bond to spectators, and not if one of its ligands is their like. Any other bond to one counts as another species, and so as another step. Whether such a layer would form, or last at a process's temperature, isn't tested here.", "the_layer_alone_in_rev-vdW-DF2": {"copies_by_their_bonds": {"C to 1 Rh (×2); O to 1 Rh (×2)": 2, "C to 1 Rh (×3); O to 1 Rh (×2)": 1}}, "known_errors": ["Against 9 binding energies of H, O and small molecules on Ru, Rh and Ir, derived from measurements, the mean absolute error was 0.33 eV (29% of the mean size) in rev-vdW-DF2, 0.49 (43%) in r²SCAN+rVV10, 0.33 (29%) in optB88-vdW and 0.29 (25%) in RPBE. In rev-vdW-DF2, all of them were too strong. RPBE's error is mostly that of NH₃ and two alkanes, which it binds too weakly or not at all. In rev-vdW-DF2, 7 differences between them of over 0.2 eV (0.61 on average) were 25% off, and 100% had the right sign. So rev-vdW-DF2 missed our pass mark (0.2 eV and 25%, with differences under 50% off and 85% right in sign). Trends between faces are barely tested. No measured case had a halogen, a precursor or a large ligand, or was on Mo or a compound.", "That check is of clean faces. Among spectators only two values were checked, water's binding among O on Ru and CO's barrier to burning among O on Rh (with 0.44 of a layer, against the measured 0.5), and the mean absolute error was 0.18 eV (20% of the mean size) in rev-vdW-DF2, 0.33 (37%) in r²SCAN+rVV10, 0.18 (21%) in optB88-vdW and 0.27 (30%) in RPBE. These are too few for a pass.", "A lower arrangement may exist. A fragment that is no step's reactant has seldom had such a start.", "Of 161 random states and tops on covered faces, a search twice as long from another seed found one lower by over 0.1 eV for 29 (18%), by 1.12 eV at most, and only a higher one for 25. It found one for 1 of the 2 that had none.", "In 14 random cases with no spin in the narrower cells, VASP's r²SCAN+rVV10 gave the saddles' heights over their two ends within 0.008 eV of this program's on average (1.0% of their mean size), and 0.04 eV at worst."], "search": "The learned potential PET-MAD relaxed 66 starts, and then 32 changes to the lowest. Another learned potential relaxed the lowest again. DFT relaxed 4 of the proposed structures.", "reaction": "H2O(g) → H2O*", "its_energy_eV": {"covered": {"rev-vdW-DF2": -0.88, "r²SCAN+rVV10": -1.02, "optB88-vdW": -0.89, "RPBE": -0.4, "range": "0.62 eV, 78% of their mean size (0.14 eV without RPBE)", "signs": "agree"}, "clean": {"rev-vdW-DF2": -0.65, "r²SCAN+rVV10": -0.8, "optB88-vdW": -0.65, "RPBE": -0.23}}, "rise_from_the_clean_face_eV": {"rev-vdW-DF2": -0.23, "r²SCAN+rVV10": -0.23, "optB88-vdW": -0.23, "RPBE": -0.16, "range": "0.07 eV, 33% of their mean size (0.00 eV without RPBE)", "signs": "agree"}, "in_rev-vdW-DF2": {"bonded": "O to 1 Rh", "bonded_on_the_clean_face": "O to 1 Rh", "bonds_to_the_slab_Å": {"O1–Rh(s)": [2.2]}, "own_bonds_Å": {"O1–H2": 1.01, "O1–H3": 0.97}, "bader_charge_e": 0.07, "bader_charges_e": {"O1": -1.11, "H2": 0.62, "H3": 0.56}, "work_function_eV": {"the_layer_alone": 4.52, "with_it": 4.35}, "wavenumbers_cm-1": "77 198 286 407 598 902 1583 2960 3685", "to_the_nearest_spectators_Å": ["H2–O(l) 1.68", "H3–H(l) 3.35", "H3–H(l) 4.69"], "structure_Å": "O1 0.00 0.00 2.13; H2 0.21 -0.98 2.27; H3 0.74 0.51 2.51; Rh(s) -0.08 0.29 -0.05; O(l) 0.42 -2.64 2.08; H(l) 4.06 0.48 2.04; H(l) 2.68 4.77 2.66"}, "notes": ["Some of the clean face's values are from a cell of another width."], "run_times": ["a search for a fragment's layers with the learned potential PET-MAD (260 atoms): 11,988 s on 16 vCPUs (AMD EPYC).", "anneals by molecular dynamics, and relaxations with a learned potential, and not DFT (162 atoms): 139 s on one shared H100.", "relaxations with a learned potential, and not DFT, 2 runs (162 to 165 atoms): 3 s each on one shared H100.", "rev-vdW-DF2 relaxation of a slab in our DFT code, 8 runs (162 to 165 atoms): 449 to 2,235 s each on 16 vCPUs (AMD EPYC, Intel Xeon).", "rev-vdW-DF2 single point on a slab in our DFT code, with a search for lower electronic states, 4 runs (162 to 165 atoms): 250 to 1,217 s each on 16 vCPUs (AMD EPYC, Intel Xeon).", "a search for a fragment's poses with the learned potential PET-MAD (123 atoms): 554 s on 16 vCPUs (Intel Xeon).", "a search for a fragment's poses among spectators with the learned potential PET-MAD (165 atoms): 727 s on 16 vCPUs (AMD EPYC).", "r²SCAN+rVV10 single point on a slab in our DFT code, with a search for lower electronic states, 2 runs (162 to 165 atoms): 286 to 354 s each on 16 vCPUs (AMD EPYC).", "optB88-vdW single point on a slab in our DFT code, with a search for lower electronic states, 2 runs (162 to 165 atoms): 106 to 293 s each on 16 vCPUs (AMD EPYC, Intel Xeon).", "RPBE single point on a slab in our DFT code, with a search for lower electronic states, 2 runs (162 to 165 atoms): 118 to 128 s each on 16 vCPUs (Intel Xeon).", "rev-vdW-DF2 force constants of an adsorbate by finite differences in our DFT code (165 atoms): 870 s on 16 vCPUs (AMD EPYC)."]}